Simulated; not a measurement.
{"formula": "EuCd2P2", "space_group": "P-3m1", "property": "relaxed structure and ground state", "method": {"name": "r²SCAN+D3", "program": "dft", "in_general": "The crystal is relaxed with density functional theory in a plane-wave PAW code, using r²SCAN+D3, with spin. That is r²SCAN, a meta-GGA functional, with the D3(BJ) correction for dispersion forces. DFT starts from a learned potential's guess (PET-MAD or PET-OMat) where that lies near the starting structure, and from the starting structure too where the guess goes far. A few collinear magnetic orders are tried wherever a moment survives, and the relaxation keeps the starting symmetry unless such an order lowers it. All this is at 0 K, for perfectly ordered crystals, without zero-point energy, spin–orbit coupling or a Hubbard U. D3 adds an attraction between pairs of atoms, whose strength goes by their elements and their numbers of neighbours. It is used with Becke–Johnson damping and without its three-body term. D4 has one, but its pair terms differ too, since they depend on charges and have other fitted numbers. In the binding between layers, chains or molecules, that difference outweighed the triples in about half of 38 crystals that we compared. For some elements the pairs' strength can change abruptly with the number of neighbours, which put steps of up to 75 meV per atom in the energies of their measured crystals as we scaled the cells. Such steps turned up with Cr, Mn, Fe, Co, Ni, Ge, Mo, Tc, Ru, Pd, In, Sn, W, Re, Tl and Pb, though seldom with some of them.", "caveats": ["r²SCAN can make the volume of a compound of divalent Eu 5% too small. It also binds trivalent Eu too weakly, by about 0.6 eV for each Eu atom beyond its usual error, in our test against measurement."]}, "notes": ["r²SCAN can make the volume of a compound of divalent Eu 5% too small. It also binds trivalent Eu too weakly, by about 0.6 eV for each Eu atom beyond its usual error, in our test against measurement."], "caution": "Some of these results are doubtful; see the notes after them.", "values": {"volume_Å3_per_atom": 22.66, "density_g_per_cm3": 6.43, "formation_energy_eV_per_atom": -0.769, "band_gap_eV": 0.0, "magnetic_order": "ferromagnetic", "net_spin_moment_μB_per_formula_unit": 7.0, "largest_atomic_spin_moment_μB": 6.82}, "structure": {"cell": {"a": 4.308, "c": 7.05}, "sites": [["Eu", "1a", 0, 0, 0], ["Cd", "2d", "1/3", "2/3", 0.3618], ["P", "2d", "1/3", "2/3", 0.7544]], "relaxed_in": "r²SCAN+D3", "starting_structure": "a calculated one from the Materials Project", "before_relaxation": {"space_group": "P-3m1", "cell": {"a": 4.34, "c": 7.133}, "sites": [["Eu", "1a", 0, 0, 0], ["Cd", "2d", "1/3", "2/3", 0.3616], ["P", "2d", "1/3", "2/3", 0.753]]}}, "notes_on_the_results": {"notes": ["Relaxed EuCd₂P₂: space group P-3m1, 5 atoms in the primitive cell, 22.66 Å³ per atom, 6.43 g/cm³", "Neighbours: Eu has 6 P at 3.03 Å and 6 Cd at 3.56 Å [EuP₆ octahedron]. Cd has 4 P (3 at 2.62 and 1 at 2.77 Å), 3 Cd at 3.16 Å and 3 Eu at 3.56 Å [CdP₄ tetrahedron]. P has 4 Cd (3 at 2.62 and 1 at 2.77 Å) and 3 Eu at 3.03 Å.", "Formation energy: −0.769 eV per atom, from distorted bcc Eu (space group Cmme, antiferromagnetic in r²SCAN+D3), hcp Cd (space group P6_3/mmc) and black P (space group Cmce; measured enthalpies usually start from red P or else from white P, which lies higher).", "Magnetism: undecided, since the lowest states are too close to rank with confidence. One has opposed spins and no net moment, and the results here are for another, which is ferromagnetic, with a net moment of 7.00 μB per formula unit (μ₀M = 0.720 T). The moments within atomic spheres, whose radii are about 0.4 of each atom's shortest bond and so grow with it, are Eu 6.82 μB.", "This is the lowest state found from six collinear starts. On the structure relaxed from parallel spins, rougher runs with fewer k-points give the states these energies in meV per Eu, by the share of Eu–Eu pairs that are opposed: parallel, 0; none at 4.31 Å, all at 7.05 Å and none at 7.46 Å, +2.4; 2/3 at 4.31 Å, all at 7.05 Å and 2/3 at 7.46 Å, +12.1; 2/3 at 4.31 Å, none at 7.05 Å and 2/3 at 7.46 Å, +12.2. With the full k-points, and relaxed only where that promised a gain, the best other state lies 2.1 meV per Eu higher. The list leaves out further states, from +12.6 up.", "Band gap (r²SCAN+D3): none, or under 0.05 eV, as the valence and conduction bands touch or nearly do. They are at most 0.04 eV apart, and the search goes no further. The density of states at the Fermi level, averaged over about 0.1 eV, is 0.03 per eV per atom. Its spin polarisation is 100%, in favour of the majority spin. It is a half-metal: the minority spin has a gap of 1.47 eV, with the Fermi level 1.26 eV above the gap's lower edge. But r²SCAN puts europium's filled 4f states too high, which often closes a gap, and makes what is said of the two spins unreliable. The electrons here nearly fill whole bands, so the real crystal may well be a semiconductor."], "on_the_method": {"caveats": ["The density of states at the Fermi level, averaged over about 0.1 eV, is 0.03 per eV per atom. Its spin polarisation is 100%, in favour of the majority spin. It is a half-metal: the minority spin has a gap of 1.47 eV, with the Fermi level 1.26 eV above the gap's lower edge. But r²SCAN puts europium's filled 4f states too high, which often closes a gap, and makes what is said of the two spins unreliable."]}}, "run_times": {"this_calculation": ["r²SCAN+D3 single point, 7 runs (spin-polarised): from 6 s (5 atoms, 108 k-points) to 18 s (5 atoms, 1,176 k-points) on 4 vCPUs (AMD EPYC), summing to 73 s.", "r²SCAN+D3 single point, 5 runs (spin-polarised): from 7 s (10 atoms, 160 k-points, light settings) to 16 s (20 atoms, 80 k-points, light settings) on 16 vCPUs (AMD EPYC), summing to 48 s.", "r²SCAN+D3 relaxation (5 atoms, 450 k-points, spin-polarised, 5 steps): 7 s on 16 vCPUs (AMD EPYC).", "r²SCAN+D3 single point with band energies, 2 runs (5 atoms, 1,176 k-points, spin-polarised): 14 s (bands at 255 k-points) and 27 s (bands at 824 k-points) on 16 vCPUs (AMD EPYC).", "r²SCAN+D3 single point with band energies, 2 runs (5 atoms, 1,176 k-points, spin-polarised): 17 s (bands at 21 k-points) and 17 s (bands at 12 k-points) on 4 vCPUs (AMD EPYC).", "s-dftd3, D3 dispersion energies at several volumes (5 atoms): 1 s on 4 vCPUs (AMD EPYC).", "Together these used 33 vCPU-minutes."]}}